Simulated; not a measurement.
{"material": "amorphous Sb₅₄Se₄₆", "family": "infrared chalcogenide glasses", "design": {"base": "Se", "second": "Sb", "second_percent": 54, "third": null, "third_percent": 0, "fourth": null, "fourth_percent": 0}, "nominal_atomic_percent": {"Sb": 54.0, "Se": 46.0}, "method": "A learned potential (a NEP) cooled 6 melts of about 100 atoms (starting temperature 1200 K) at 0.7 K/ps, under 0.3 GPa, and another, PET-MAD, annealed them. r²SCAN+rVV10 then relaxed each glass's atoms and volume at 0 K. The melts were cooled under a load, which was chosen to bring six trial glasses near their measured densities. So fast a quench leaves more disorder than a real glass has, and the composition may really crystallise or unmix. VASP then calculated the cells in r²SCAN+rVV10 at one k-point, without spin. A cell counts as relaxed if no force is over 0.15 eV/Å. A learned potential proposes how the ions follow a strain or a field, and directions in which it slides are pinned. That can leave one cell's modulus a fifth too high. The moduli are Voigt's averages, an upper bound. Neighbours are counted within 0.4 Å of the sum of their covalent radii but not across four-membered rings, and their means are over the atoms. The mean bond length averages each kind of bond's median. The formation energy is from the elements' crystals and molecules, whose runs had their own cutoff and k-meshes, with no correction. The electrons' responses are plain r²SCAN's. The spectrum is of independent electrons on a finer mesh, with the empty bands raised by HSE06's shift. Tauc's line is fitted where α is 100,000 to 400,000 per cm. The index is at 1550 nm, from that spectrum alone. The index leaves out the defects' absorption, below the Tauc gap or under 0.25 eV in r²SCAN. A nearly gapless cell's index can be a fifth from the others'.", "check_against_measurements": {"summary": "Against measurements on chalcogenide films and glasses, this method's mean error, and its root-mean-square error in a change, were: density 3% low and 4% (32 cases, and 1 with no value); Young's modulus 14% low and 20% (32 cases); index 7% high and 11% (18 cases); dielectric constant κ 4% high and 24% (8 cases, and 2 with no value); Tauc gap 22% low and 29% (27 cases). Over amorphous materials of all sorts, they were 1% high and 2% for 50 bond lengths, and 1% high and 13% for 53 coordination numbers. Between like materials the Tauc gap did no better than predicting no change. There were too few cases to judge dielectric constant κ. No formation energy or thermal conductivity was compared.", "properties": {"density": {"bar": "met", "least_change_taken_as_resolved": "10%"}, "Young's modulus": {"bar": "missed, with an error in a change of 20%, against a bar of 13% and 44% for predicting no change", "least_change_taken_as_resolved": "22%"}, "refractive index": {"bar": "missed, with an error in a change of 11%, against a bar of 3.5% and 22% for predicting no change", "least_change_taken_as_resolved": "13%"}, "mean bond length": {"bar": "missed, with an error in a change of 2.7% among films, against a bar of 2% and 22% for predicting no change", "least_change_taken_as_resolved": "4%"}, "mean coordination number": {"bar": "missed, with an error in a change of 13% (15% among films), against a bar of 10% and 69% for predicting no change", "least_change_taken_as_resolved": "17%"}}, "failed": {"Tauc gap, between like materials": "an error in a change of 29%, against a bar of 9% and 24% for predicting no change"}}, "remarks": ["Tauc's line is fitted to the cells' mean r²SCAN spectrum of independent electrons, raised by that much, where α is 100,000 to 400,000 cm⁻¹."], "density_g_per_cm3": {"mean": 5.579, "standard_error": 0.03, "cells": 6}, "youngs_modulus_gpa": {"mean": 25.071, "standard_error": 1.028, "cells": 6}, "refractive_index": {"mean": 4.397, "standard_error": 0.143, "cells": 4}, "static_dielectric_constant": {"mean": 34.759, "standard_error": 1.854, "cells": 2}, "tauc_gap_ev": {"mean": 0.622, "standard_error": 0.028, "cells": 4}, "mean_coordination": {"mean": 2.777, "standard_error": 0.034, "cells": 6}, "mean_bond_length_angstrom": {"mean": 2.735, "standard_error": 0.006, "cells": 6}, "formation_energy_ev_per_atom": {"mean": -0.102, "standard_error": 0.004, "cells": 6}, "reuss_lower_bound_on_youngs_modulus_gpa": 21.723, "neighbours": {"Sb": {"Sb": {"number": 1.414, "median_distance_angstrom": 2.934}, "Se": {"number": 1.864, "median_distance_angstrom": 2.66}}, "Se": {"Sb": {"number": 2.188, "median_distance_angstrom": 2.66}}}, "spectrum": {"note": "Near and below the gap it includes the defect states that so fast a quench leaves.", "photon_energy_ev": [0.1, 0.6, 1.1, 1.6, 2.1, 2.6, 3.1, 3.6], "epsilon_2": [0.0, 7.961, 6.471, 11.392, 14.965, 17.302, 17.547, 16.283]}, "notes_on_the_results": {"remarks": ["Cell 1 gave no response to a field. The electrons didn't reach self-consistency.", "Cell 4 gave no response to a field. The electrons didn't reach self-consistency.", "HSE06's highest filled and lowest empty levels at Γ, which may be a defect's, lie 0.55, 0.76, 0.85, 0.81 eV apart in the cells. It puts the six levels on each side of the gap 0.28 eV further apart, on average, than r²SCAN does.", "The cells' own indices are 4.206, 4.240, 4.669, 4.604, and those cells' mean density is 5.556 g/cm³.", "These cells' mean spectrum absorbs at the index's wavelength (α is about 50,000 cm⁻¹), so that figure is the real part."]}, "run_times": ["melt and quench on a learned NEP in LAMMPS, and an anneal on PET-MAD-S 1.6, 6 runs (100 atoms): 1,095 to 1,286 s each on 4 vCPUs (AMD EPYC).", "r²SCAN+rVV10 relaxation in VASP, 6 runs (100 atoms): 330 to 2,841 s each on 16 vCPUs (AMD EPYC, Intel Xeon).", "r²SCAN response to a field in VASP, with no result, 2 runs: 4,171 to 6,886 s each on 16 vCPUs (AMD EPYC, Intel Xeon).", "r²SCAN+rVV10 elastic constants in VASP, 6 runs (100 atoms): 810 to 1,522 s each on 16 vCPUs (AMD EPYC, Intel Xeon).", "HSE06 levels in VASP, 4 runs (100 atoms): 167 to 272 s each on 16 vCPUs (AMD EPYC, Intel Xeon).", "r²SCAN optical spectrum in VASP, 4 runs (100 atoms): 424 to 766 s each on 16 vCPUs (AMD EPYC, Intel Xeon).", "r²SCAN response to a field in VASP, 2 runs (100 atoms): 2,387 to 7,623 s each on 16 vCPUs (AMD EPYC, Intel Xeon).", "r²SCAN+rVV10 force constants in VASP, 2 runs (100 atoms): 392 to 606 s each on 16 vCPUs (AMD EPYC)."]}